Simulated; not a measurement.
{"formula": "CaY2O4", "space_group": "Cmcm", "property": "point defect", "of": {"defect": "interstitial Y"}, "method": {"name": "HSE06 supercell at one k-point, with the atoms held where r²SCAN left them after a search in PBEsol, and corrected for its size", "program": "VASP 6.6.1, with our DFT code for the band gap and the permittivities, and pydefect 0.10.1 for the correction"}, "notes": ["Charges from +3 to +1 were calculated, in a supercell of 70 atoms whose images lie 9.9 Å apart. There, at one mean-value k-point, away from Γ, VASP relaxed six defect structures with PBEsol, and then, with r²SCAN, the best at each charge that the defect held. A relaxation stops, often at its first step in the second functional, once it is predicted to gain under 4 meV more in the first or 8 meV in the second, and that gain is counted. One that runs out of steps may have up to 50 meV left. The size correction (after Kumagai and Oba) uses a static permittivity of 17 to 45 by axis.", "Only its likeliest places were calculated, so a lower one may have been missed. Only the nearest neighbours are listed, so longer bonds may be left out.", "The remaining notes are on the crystal's structure and ground state.", "The gap in r²SCAN is typically 20 to 30% too narrow, by our tests."], "caution": "Some of these results are doubtful; see the notes after them.", "structure": {"cell": {"a": 3.299, "b": 10.991, "c": 10.884}, "sites": [["Ca", "4c", 0, 0.1122, 0.25], ["Y", "8f", 0, 0.3677, 0.0745], ["O", "4a", 0, 0, 0], ["O", "4c", 0, 0.4673, 0.25], ["O", "8f", 0, 0.2673, 0.6133]], "relaxed_in": "r²SCAN", "starting_structure": "a calculated one from the Materials Project"}, "values": {"host_band_gap_eV": 4.72, "stable_charges": null, "transition_levels": [{"charges": "+3/+2", "above_valence_band_eV": null, "below_conduction_band_eV": null}, {"charges": "+2/+1", "above_valence_band_eV": null, "below_conduction_band_eV": null}, {"charges": "+1/0", "above_valence_band_eV": null, "below_conduction_band_eV": null}]}, "ground_state": {"method": "r²SCAN", "program": "our DFT code", "energy_above_hull_meV_per_atom": 74, "magnetic_order": "none"}, "notes_on_the_results": {"notes": ["VASP then ran HSE06 on two of the defect's structures and on the perfect cell, with the atoms held. Those are the states that were stable in r²SCAN or might become so, and the hybrid hasn't tested any other charge. The valence-band top is the perfect cell's highest level, moved by r²SCAN's step from its k-point to the true top, and the gap of 4.7 eV is HSE06's by our DFT code.", "As the Fermi level rises through the gap, the defect's charge seems to go from +3 to +2, then +1, then 0. (+3/+2) isn't settled: at a charge of +2, not every starting structure settled in the search for a distortion that traps its electron. (+2/+1) isn't settled: at a charge of +2, not every starting structure settled in the search for a distortion that traps its electron. (+1/0) isn't settled: at a charge of +1, a further electron may well be held like the one before it, but this method can't show by how much. It isn't known whether the defect can turn negative.", "Counting from the valence-band top, the study from r²SCAN's energies, in the same gap, has (+3/+2) not settled; (+2/+1) not settled; (+1/0) not settled. Not all of that study's levels are settled.", "At a charge of +3, it has 5 O at 2.02 to 2.22 Å.", "In HSE06 some of the charge is in a band at a charge of +2, so that state is left out.", "These further numbers aren't settled. A state at a charge of +2 isn't counted, since some of the charge is in a band. If it is counted, then by HSE06's own states, at +3 and +2, (+3/+2) lies 0.23 eV below the conduction-band bottom. The energy of so spread an electron depends on the cell. At its one k-point, the perfect crystal's lowest empty level lies 0.35 eV above the conduction-band bottom, and the electron gains up to 0.13 eV by exchange with itself.", "HSE06 often makes so wide a gap too narrow, by a few tenths of an eV or, in the widest, by over 2 eV, so levels may lie further from one edge or both than is given, and one just inside the true gap may be missed.", "The remaining notes are on the crystal's structure and ground state.", "Another structure of this formula, one from the Materials Project in space group Fd-3m, lies 17 meV per atom below the crystal."], "on_the_method": {"known_error": "This sort of defect wasn't checked systematically, but donors' levels deeper than 0.1 eV were 0.3 eV from measured ones on average, and anion vacancies' 0.5 eV."}}, "run_times": {"this_property": ["Our DFT code, r²SCAN single point (14 atoms, 81 k-points): 7 s on 4 vCPUs (AMD EPYC).", "Our DFT code, HSE06 single point (14 atoms, 24 k-points): 10 s on 16 vCPUs (AMD EPYC).", "Our DFT code, r²SCAN single point with band energies (14 atoms, 96 k-points, bands at 4 k-points): 7 s on 4 vCPUs (AMD EPYC).", "Our DFT code, r²SCAN DFPT Γ-point phonons, permittivity and Born charges with their ground state (14 atoms, 81 k-points, further k-points of its own for the field's response): 35 s on 16 vCPUs (AMD EPYC).", "pydefect, finite-size charge corrections, 13 runs: 2 to 4 s each on 4 vCPUs (AMD EPYC), summing to 38 s.", "Its runs, timed or not, include those on the perfect crystal, and the semilocal search for the defect's structures."]}}